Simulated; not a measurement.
{"formula": "Mg3Zr2TiN6", "space_group": "C2/m", "property": "effective masses", "method": {"name": "r²SCAN without spin–orbit coupling or phonons, as the bare bands' conductivity masses, averaged over each edge's carriers at 300 K", "program": "The DFT code and BoltzTraP2 26.3.1", "known_error": "In our tests against HSE06 with spin–orbit coupling, r²SCAN's mean masses were 8% off for the electrons of 12 semiconductors and 13% off for the holes of nine, which were mostly too light."}, "notes": ["A carrier's mass is the harmonic mean over directions.", "The distance to the next band is the least at one k-point, among the states within 0.1 eV of the edge.", "Coordinates of k are in the reciprocal axes of the conventional cell."], "structure": {"cell": {"a": 13.66, "b": 3.15, "c": 6.25, "beta": 102.65}, "sites": [["Mg", "2a", 0, 0, 0], ["Mg", "4i", 0.3379, 0, 0.6682], ["Zr", "4i", 0.3354, 0, 0.1729], ["Ti", "2c", 0, 0, 0.5], ["N", "4i", 0.1583, 0, 0.5819], ["N", "4i", 0.1676, 0, 0.0782], ["N", "4i", 0.4985, 0, 0.2684]], "relaxed_in": "r²SCAN", "starting_structure": "a calculated one from the Alexandria database"}, "values": {"electron_mass_mₑ": 0.47, "electron_masses_by_direction_mₑ": {"along b": 0.35, "at 5° from c": 0.41, "at 5° from the normal to the bc plane": 0.9}, "electron_density_of_states_mass_mₑ": 0.73, "effective_density_of_conduction_states_at_300_K_per_cm3": 1.6e+19, "conduction_bottom_at": "zone-boundary point k = (1, 0, 0)", "distance_to_the_next_conduction_band_eV": 0.87, "hole_mass_mₑ": 0.7, "hole_masses_by_direction_mₑ": {"at 25° from [101]": 0.49, "along b": 0.64, "at 17° from [10−1]": 1.4}, "hole_density_of_states_mass_mₑ": 1.1, "effective_density_of_valence_states_at_300_K_per_cm3": 2.9e+19, "valence_top_at": "Γ", "distance_to_the_next_valence_band_eV": 0.0}, "ground_state": {"method": "r²SCAN", "program": "dft", "energy_above_hull_meV_per_atom": 31, "magnetic_order": "none"}, "notes_on_the_results": {"notes": ["The remaining notes are on the crystal's structure and ground state.", "At its size, the gap in r²SCAN is typically 20 to 40% too narrow, by our tests, and can be under half the real one."]}, "run_times": {"this_property": ["r²SCAN single point with band energies, 5 runs (12 atoms, 80 k-points): from 8 s (bands at 128 k-points) to 10 s (bands at 320 k-points) on 16 vCPUs (AMD EPYC), summing to 46 s.", "BoltzTraP2, band interpolation and Boltzmann transport (12 atoms, 4 bands, 634 irreducible k-points): 8 s on 4 vCPUs (Intel Xeon).", "Together these used 13 vCPU-minutes."]}}